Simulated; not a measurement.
{"formula": "Ag6SeSF2", "space_group": "P1", "property": "piezoelectric response", "method": {"name": "r²SCAN, from the Berry phases and stresses of strained cells, the Born charges and the vibrations at Γ, at 0 K", "program": "dft", "known_error": "In our tests of r²SCAN on three crystals like wurtzite, d₃₃ was 2 to 20% from the measured one, and a soft crystal's coefficients, or those whose electrons' and atoms' parts largely cancel, can be much further off."}, "notes": ["The coefficients are the independent ones of one domain, in Voigt's notation, with x along a and y in the plane of a and b. e is for a held strain, and d for a free crystal. Both change sign in the inverted crystal.", "The remaining notes are on the crystal's structure and ground state.", "r²SCAN puts Cu's and Ag's filled d levels too high, so such a compound's gap is typically 0.6 to 1.1 eV too narrow, and can close."], "caution": "Some of these results are doubtful; see the notes after them.", "values": {"largest_longitudinal_e_C_per_m2": 0.42, "largest_longitudinal_d_pC_per_N": null, "largest_shear_d_pC_per_N": null, "size_of_hydrostatic_d_pC_per_N": null, "largest_longitudinal_g_mV_m_per_N": null, "largest_thickness_coupling_k2_percent": 2.2, "largest_shear_thickness_coupling_k2_percent": null, "largest_clamped_film_e31f_C_per_m2": 0.84, "largest_harvesting_figure_GPa": null, "e_C_per_m2": {"e11": 0.06, "e12": -0.05, "e13": 0.1, "e14": 0.08, "e15": 0.04, "e16": -0.25, "e21": 0.1, "e22": 0.14, "e23": 0.14, "e24": 0.04, "e25": -0.03, "e26": -0.13, "e31": 0.12, "e32": 0.28, "e33": -0.05, "e34": 0.19, "e35": -0.07, "e36": -0.34}, "d_pC_per_N": null}, "structure": {"cell": {"a": 6.123, "b": 6.396, "c": 6.385, "alpha": 61.15, "beta": 64.39, "gamma": 62.47}, "sites": [["Ag", "1a", 0, 0, 0], ["Ag", "1a", 0.0258, 0.6277, 0.8346], ["Ag", "1a", 0.0957, 0.4034, 0.5078], ["Ag", "1a", 0.3201, 0.8047, 0.3064], ["Ag", "1a", 0.5473, 0.837, 0.6215], ["Ag", "1a", 0.6477, 0.2969, 0.3427], ["Se", "1a", 0.3668, 0.1815, 0.8189], ["S", "1a", 0.7907, 0.6831, 0.2613], ["F", "1a", 0.6752, 0.4451, 0.9342], ["F", "1a", 1.0003, 0.0489, 0.5359]], "relaxed_in": "r²SCAN", "starting_structure": "a calculated one from the Alexandria database"}, "ground_state": {"method": "r²SCAN", "program": "dft", "energy_above_hull_meV_per_atom": 17, "magnetic_order": "none"}, "notes_on_the_results": {"notes": ["Elastic constants, with the atoms free and no field: C₁₁ = 51.0, C₁₂ = 39.3, C₁₃ = 38.3, C₂₂ = 70.8, C₂₃ = 47.9, C₃₃ = 64.8, C₄₄ = 14.4, C₅₅ = 9.7 and C₆₆ = 2.9 GPa, among others.", "The longitudinal e is largest in size along (x, y, z) = (−0.27, 0.75, 0.61), at +0.42 C/m². Of that, −0.16 comes from the electrons with the atoms held, and +0.58 from the atoms' shifts.", "A plate's most nearly longitudinal thickness vibration has a coupling k² of up to 2.2%, with the plate's normal along (x, y, z) = (−0.36, 0.69, 0.62). Along it, the static permittivity with the cell held is 12.4, and the stiffness against stretching is 62 GPa. A shear thickness vibration's k² is too unsure to count as a result, since a small error in the forces would change it by more than a quarter.", "In a film that its substrate holds in the plane, the transverse coefficient e₃₁,f, which is the charge on its faces for a stretch in the plane, is up to 0.84 C/m² in size, with the film's normal along (x, y, z) = (0.94, 0.16, 0.30). With that normal, e₃₁,f is +0.84 C/m² for a stretch along (x, y, z) = (−0.31, 0.75, 0.58), against −0.09 for one across that. Of the +0.84, −0.11 comes from the electrons with the atoms held, and +0.95 from the atoms' shifts. Its square over the permittivity is too unsure to count as a result, since a small error in the forces would change that by more than a quarter.", "The strain coefficients d are too unsure to count one by one, since together they would change by more than a quarter with C₁₁, C₂₂, … C₆₆ each 1 GPa stiffer and the vibrations stiffer by their likely error. Most of that change comes from the elastic constants. So stiffened, the largest longitudinal d would be 36.3 pC/N, a plate's largest voltage coefficient g would be 231 mV m/N and the largest shear coefficient would be 89.5 pC/N. The hydrostatic coefficient is too unsure to count as a result, since a small error in the forces would change it by more than a quarter.", "Those oversensitive figures came out as follows: the shear k² 23.0%, e₃₁,f²/ε 4.9 GPa, the largest longitudinal d 84.8 pC/N, a plate's largest g 415.5 mV m/N, the largest shear coefficient 195.4 pC/N and the hydrostatic coefficient 11.3 pC/N."]}, "run_times": {"this_property": ["r²SCAN DFPT Γ-point phonons, permittivity and Born charges with their ground state (10 atoms, 5×5×5 k-mesh, further k-points of its own for the field's response): 5.0 min on 16 vCPUs (Intel Xeon).", "r²SCAN single point with Berry-phase polarisation, 13 runs (10 atoms, 6×6×6 k-mesh): 14 to 34 s each on 16 vCPUs, summing to 5.3 min.", "Together these used 2.8 vCPU-hours."]}}